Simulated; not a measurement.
{"formula": "CuScSnS3", "space_group": "Pnma", "property": "refractive index and optical absorption", "method": {"name": "r²SCAN by independent particles, moved to HSE06's gap, without excitons, local fields, phonons or spin–orbit coupling", "program": "dft", "known_error": "In our tests on 54 crystals with direct gaps over 1.2 eV, it missed the refractive index measured below the gap by 3% on average, while Abbe numbers were about a quarter too high, and absorption near the edge was often only half the measured."}, "notes": ["The onsets share the error of HSE06's gap. In our tests on 80 compounds of Cu or Ag, HSE06 missed the measured gap by 0.35 eV on average, and was usually too narrow.", "The remaining notes are on the crystal's structure and ground state.", "r²SCAN puts Cu's and Ag's filled d levels too high, so such a compound's gap is typically 0.6 to 1.1 eV too narrow, and can close."], "values": {"refractive_index_at_long_wavelengths": 2.84, "electronic_permittivity": 8.08, "refractive_index_at_589_nm": 3.17, "refractive_index_at_589_nm_by_polarisation": {"along a": 3.1, "along b": 3.15, "along c": 3.26}, "birefringence_at_long_wavelengths": 0.12, "birefringence_at_589_nm": 0.162, "abbe_number": null, "onset_of_direct_absorption_at_1_per_μm_eV": 2.51, "onset_above_band_gap_eV": 0.13, "onset_of_direct_absorption_at_10_per_μm_eV": 2.8, "direct_absorption_at_589_nm_per_μm": 0, "efficiency_of_an_ideal_solar_cell_0.5_μm_thick_by_direct_absorption_percent": 11.5}, "structure": {"cell": {"a": 9.533, "b": 3.777, "c": 13.954}, "sites": [["Cu", "4c", 0.1501, 0.25, 0.1312], ["Sc", "4c", 0.3425, 0.25, 0.4548], ["Sn", "4c", 0.4561, 0.25, 0.8427], ["S", "4c", 0.2196, 0.25, 0.2888], ["S", "4c", 0.3211, 0.25, 0.0128], ["S", "4c", 0.4881, 0.25, 0.6099]], "relaxed_in": "r²SCAN", "starting_structure": "a calculated one from the Open Quantum Materials Database"}, "ground_state": {"method": "r²SCAN", "program": "dft", "energy_above_hull_meV_per_atom": 14, "magnetic_order": "none"}, "notes_on_the_results": {"notes": ["Every transition is moved up by 0.73 eV, which makes the least direct gap 2.43 eV, as in HSE06. The band gap in HSE06 is 2.38 eV, and without phonons nothing is absorbed between the two.", "The transition across r²SCAN's least direct gap, at Γ, is forbidden or nearly so: its Kane energy 2|p|²/m is under 0.01 eV. The first transition at that point whose mean Kane energy is 1 eV or more lies 0.31 eV higher.", "Some polarisation reaches 1 per μm at 2.48 eV, and at 2.57 eV all of them do, a spread of 0.08 eV. By axis, it is first reached at 2.51 eV along a, 2.57 eV along b and 2.48 eV along c.", "Up to 9 eV, the mean ε₂, smoothed by 0.1 eV, has peaks of 10 at 3.3 eV and 11 at 4.6 eV.", "The mean index rises by 0.4097 from 656 to 486 nm, for an Abbe number of 5.3, which doesn't count, since the crystal absorbs at or near those wavelengths.", "Sunlight (AM1.5G) offers 7.7 mA/cm² above the band gap of 2.38 eV, of which a film 500 nm thick on a mirror, with no reflection at its front, absorbs 6.0 by direct transitions. With only the radiative loss of a perfect absorber with that gap, a film's efficiency would be 11.5%."]}, "run_times": {"this_property": ["HSE06 single point with band energies (24 atoms, 24 k-points, bands at 5 k-points): 36 s on 32 vCPUs (AMD EPYC).", "r²SCAN single point with independent-particle optics (24 atoms, 32 k-points, 240 bands, k·p interpolation between the k-points): 2.5 min on 4 vCPUs (AMD EPYC).", "r²SCAN single point with independent-particle optics (24 atoms, 32 k-points, 1 k-point for the optics, 59 empty bands): 57 s on 4 vCPUs (AMD EPYC).", "Together these used 33 vCPU-minutes."]}}